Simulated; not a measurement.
{"formula": "K3NpMo2O10", "space_group": "P-1", "property": "a calculation that gave no result", "of": {"calculation": "the phonons' Boltzmann equation", "settings": {"functional": "r2SCAN", "temperature": 300, "grain": 100}}, "method": {"name": "the phonons' Boltzmann equation, for the crystal as relaxed in r²SCAN", "program": "dft"}, "notes": ["The remaining notes are on the crystal's structure and ground state.", "A partly filled 5f shell has several states in r²SCAN, and a calculation can end in one that is up to 0.1 eV per atom above the lowest, with another gap and another ranking of the magnetic orders.", "The ground state's moments on neptunium are the spins alone, without the orbital moments that spin–orbit coupling brings. The real moments on neptunium, and their order, may be quite different, or they may vanish.", "r²SCAN puts the filled 5f levels of neptunium too high and the empty ones too low, so the real gap may be much wider than r²SCAN's, as it was by 1.5 to 2 eV in our tests of three dioxides.", "With spin–orbit coupling a gap in r²SCAN is usually too narrow, so it needn't be nearer the real one than the gap without.", "r²SCAN can choose the wrong magnetic order, or give one to a crystal that really has none."], "caution": "The crystal's structure or ground state is in some doubt; see the notes after the results.", "structure": {"cell": {"a": 7.391, "b": 7.904, "c": 10.304, "alpha": 91.33, "beta": 94.51, "gamma": 109.4}, "sites": [["K", "2i", 0.212, 0.3409, 0.2311], ["K", "2i", 0.268, 0.6218, 0.5954], ["K", "2i", 0.2809, 0.1178, 0.9299], ["Np", "2i", 0.1421, 0.797, 0.2614], ["Mo", "2i", 0.2505, 0.6108, 0.938], ["Mo", "2i", 0.3026, 0.1284, 0.5738], ["O", "2i", 0.0864, 0.383, 0.9229], ["O", "2i", 0.0984, 0.5865, 0.3465], ["O", "2i", 0.1725, 0.1927, 0.6936], ["O", "2i", 0.165, 0.7572, 0.846], ["O", "2i", 0.167, 0.9219, 0.4888], ["O", "2i", 0.1727, 1.0008, 0.171], ["O", "2i", 0.3186, 0.6932, 0.104], ["O", "2i", 0.3664, 0.2993, 0.4643], ["O", "2i", 0.4615, 0.6143, 0.8717], ["O", "2i", 0.4855, 0.8951, 0.3479]], "relaxed_in": "r²SCAN", "starting_structure": "a calculated one from the Materials Project"}, "ground_state": {"method": "r²SCAN", "program": "dft", "energy_above_hull_meV_per_atom": 0, "magnetic_order": "antiferromagnetic", "kind_of_order_is_decided_in_this_method": false}, "notes_on_the_results": {"notes": ["The conductivity isn't settled, since in 1 of the first 2 pairs of displaced supercells the electrons settled with other magnetic moments than the crystal's at rest.", "The remaining notes are on the crystal's structure and ground state.", "The magnetic order is undecided, since the lowest states are too close to rank with confidence."]}, "run_times": {"this_calculation": ["Drawing of randomly displaced supercells: 4 s on 4 vCPUs (AMD EPYC).", "r²SCAN single point, with its SCF unconverged, 4 runs (4 k-points, spin-polarised): from 13 min (96 atoms) to 2.8 h (160 atoms) on 16 vCPUs (Intel Xeon), summing to 4.4 h.", "r²SCAN single point, 4 runs (4 k-points, spin-polarised): from 20 min (96 atoms) to 85 min (160 atoms) on 32 vCPUs, summing to 3.6 h.", "Together these used 185 vCPU-hours."]}}